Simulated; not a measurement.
{"formula": "RbTeS3", "space_group": "P-1", "property": "band gap", "method": {"name": "HSE06, without phonons or spin–orbit coupling, but for the values that name the coupling", "program": "dft", "known_error": "In our tests on 150 semiconductors to which it gave 1 to 4 eV, HSE06 missed the measured gap by 0.3 eV on average, and was up to about 1 eV too narrow in ionic ones."}, "notes": ["HSE06's band edges were sought on its k-mesh, at points where the ground state's bands lie at or near their edges, and where its own levels pointed to a narrower gap. So a place that symmetry doesn't fix is usually taken from those bands, and is only rough.", "The change that spin–orbit coupling makes to the gap is from HSE06 made self-consistent with it.", "Coordinates of k are in the reciprocal axes of the conventional cell."], "caution": "The crystal's structure or ground state is in some doubt; see the notes after the results.", "structure": {"cell": {"a": 6.636, "b": 6.312, "c": 8.403, "alpha": 69.32, "beta": 69.66, "gamma": 65.97}, "sites": [["Rb", "2i", 0.0111, 0.3089, 0.3464], ["Te", "2i", 0.2988, -0.0115, 0.8771], ["S", "2i", 0.0654, 0.8472, 0.2037], ["S", "2i", 0.3228, 0.3174, 0.9247], ["S", "2i", 0.4944, 0.139, 0.5434]], "relaxed_in": "r²SCAN+rVV10", "starting_structure": "a calculated one from the Alexandria database"}, "values": {"band_gap_eV": 2.2, "gap_type": "indirect", "valence_top_at": "zone-boundary point k = (0.5, 0.5, 0)", "conduction_bottom_at": "near k = (0.56, 0.52, 0.2)", "least_direct_gap_eV": 2.24, "least_direct_gap_at": "near k = (0.52, 0.52, 0.13)", "band_gap_with_spin_orbit_eV": 2.18, "least_direct_gap_with_spin_orbit_eV": 2.21}, "ground_state": {"method": "r²SCAN+rVV10", "program": "dft", "energy_above_hull_meV_per_atom": 6, "band_gap_eV": 1.59, "band_gap_with_spin_orbit_eV": 1.57, "magnetic_order": "none"}, "notes_on_the_results": {"notes": ["At their nearest, the two edges' k-points lie 0.16 Å⁻¹ apart.", "The remaining notes are on the crystal's structure and ground state.", "The crystal lies 6 meV per atom above another structure of this formula, one built by analogy in space group P2_1/c."]}, "run_times": {"this_property": ["HSE06 single point with band energies, 2 runs (10 atoms): 11 s (12 k-points, bands at 4 k-points) and 31 s (48 k-points, bands at 8 k-points) on 16 vCPUs.", "HSE06+SOC single point with band energies (10 atoms, 12 k-points, bands at 4 k-points): 53 s on 16 vCPUs (AMD EPYC).", "Together these used 25 vCPU-minutes."]}}